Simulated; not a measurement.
{"formula": "Fe3Rh4Al", "space_group": "Pmmm", "property": "magnetocrystalline anisotropy and orbital moments", "method": {"name": "r²SCAN with spin–orbit coupling, in the projected form, by second variation, summed by tetrahedra", "program": "dft", "known_error": "On 20 ferromagnetic metals in our tests, given their measured structures and orders, it had the measured easy direction for 16 and the anisotropy constant within a factor of two for 10, but another order can reverse its sign. r²SCAN has no unique form for spins that can tilt. On 60 random magnets with small cells, in the DFT code but with smearing, older PAW data and coarser k-meshes, the spin–orbit part in its multicollinear form, which we trust less, differed from the projected form's by a median of 21%, and had the other sign for 6. In the projected form, second variation came within 10% of self-consistent runs for 56 of the 58 of those that had both."}, "notes": ["The anisotropy field is 2K/M, the magnetic hardness is √(K/μ₀M²), and the bound on the energy product is for a coercivity as large as that field.", "The anisotropy is for 0 K, and includes the dipolar energy. We haven't tested the orbital moments against measurements.", "An element's sites are numbered as they come in the structure.", "The remaining notes are on the crystal's structure and ground state.", "r²SCAN puts the magnetic metals Cr, Fe and Co too low in energy beside many of their compounds, so one that has been made can seem unstable, most of all where that element is among its competing phases.", "r²SCAN can give a metal moments that are too large, or that the real one lacks, and can choose the wrong order."], "caution": "The crystal's structure or ground state is in some doubt; see the notes after the results.", "structure": {"cell": {"a": 2.971, "b": 4.23, "c": 8.492}, "sites": [["Fe", "1a", 0, 0, 0], ["Fe", "2r", 0, 0.5, 0.2491], ["Rh", "1f", 0.5, 0.5, 0], ["Rh", "1h", 0.5, 0.5, 0.5], ["Rh", "2s", 0.5, 0, 0.252], ["Al", "1c", 0, 0, 0.5]], "relaxed_in": "r²SCAN", "starting_structure": "a calculated one from the Alexandria database"}, "values": {"anisotropy_constant_MJ_per_m3": 0.26, "anisotropy_energy_meV_per_magnetic_atom": 0.057, "easy_axis": "c", "hard_axis": "b", "direction_is_clear_of_the_k_point_error": true, "anisotropy_field_T": 0.45, "magnetic_hardness_parameter": 0.39, "bound_on_the_energy_product_kJ_per_m3": 356, "spin_magnetisation_T": 1.44, "orbital_moments_μB": {"spins along c": {"Fe1": 0.076, "Fe2": 0.067, "Rh1": 0.064, "Rh2": 0.023, "Rh3": 0.051, "Al": 0.0}, "spins along a": {"Fe1": 0.068, "Fe2": 0.069, "Rh1": 0.063, "Rh2": 0.031, "Rh3": 0.047, "Al": -0.002}}}, "ground_state": {"method": "r²SCAN", "program": "dft", "energy_above_hull_meV_per_atom": 14, "magnetic_order": "ferromagnetic"}, "notes_on_the_results": {"notes": ["Spin–orbit coupling is added to the collinear state by second variation. In r²SCAN the spin moments within atomic spheres are Fe1 3.44, Fe2 3.41, Rh1 1.09, Rh2 0.63, Rh3 0.84, Al −0.05 μB. The magnetic atoms are taken to be those of Fe1 and Fe2.", "The easiest direction is c. Spins along a cost 0.057 meV per magnetic atom more, and along b, the hardest, 0.075. The barrier between the first two is K = 0.258 MJ/m³, to within about 0.047 from the k-points and how they are summed.", "In meV per magnetic atom, the energy along a less that along c is made of +0.078 from spin–orbit coupling in second variation with smearing, +0.016 from removing the smearing and −0.037 from the dipolar fields between the atoms (without a sample's shape). Half the change in each element's spin–orbit energy is Fe −0.013, Rh +0.087, Al +0.000. That splits what two elements cause together equally between them, and would add up to the first part if second order were exact.", "Orbital moments are means over a site's atoms, projected on orthogonalised (Löwdin) atomic orbitals, in second variation, and positive where parallel to the atom's spin.", "The dipolar part is summed over the spin density of the run without spin–orbit coupling. It leaves out each atom's field on itself, taking an atom to be all the points that lie nearest to it. With touching spheres as the atoms, it would be −0.036 meV per magnetic atom, in place of −0.037.", "In its projected form, r²SCAN sees the spin density only along the direction that is being tested, so a tilt of the spins away from that direction has no exchange field.", "The finest k-mesh has 3,920 points. The directions' energies are summed on it by tetrahedra, which have no smearing but converge more slowly with the k-mesh. The density, the spin and orbital moments and the elements' shares have a Gaussian smearing of 0.1 eV. The PAW data and the cutoff, of 561 eV, are the defaults of the DFT code.", "The remaining notes are on the crystal's structure and ground state.", "The ground state leaves out spin–orbit coupling, which is strong on Rh, and can change or remove the moments, and with them the order and any gap."]}, "run_times": {"this_property": ["r²SCAN single point (8 atoms, 490 k-points, spin-polarised): 22 s on 4 vCPUs (Intel Xeon).", "NumPy and SciPy, dipolar sum over the spin density: 3 s on 4 vCPUs (Intel Xeon).", "r²SCAN single point with force-theorem magnetic anisotropy, continued from the converged state (8 atoms, 490 k-points, 3,920-point k-mesh for the non-self-consistent bands, spin-polarised): 4.2 min on 4 vCPUs (Intel Xeon).", "Together these used 19 vCPU-minutes."]}}